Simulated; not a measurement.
{"property": "cleavage", "host": "Be", "host_structure": "hcp", "plane": "(0 0 0 1)", "series": ["The cleavage of hcp Be", "The cleavage of hcp crystals on (0 0 0 1)"], "definition": "The work of separation is the energy to part the crystal at a cut, per unit area, and so is the sum of the two new faces' energies. The rigid one moves the two sides apart with no atom relaxed, and the traction is its slope with the opening. The cut is the one with the lowest relaxed work that was found in the plane's own cell, and the lowest work also counts any wider cell that was searched. Griffith's toughness is the stress intensity at which a sharp mode-I crack on this plane releases the lowest work, by anisotropic elasticity in plane strain. It is given as a range over the directions of the crack's front. It leaves out lattice trapping and plastic flow, so a ductile metal's real toughness is far higher. The z axis is the plane's normal, so a slab's upper face is (0 0 0 1).", "method": "r²SCAN in VASP 6.6.1 (a patched build), on 10 atoms that are 17.8 Å thick, in a cell of 2.26 × 2.26 Å at 60°, with about 12.5 Å of vacuum once they're apart. The learned potential PET-MAD ranked 1 cut of the plane's own cell, and searched the lowest for other forms, in 32 relaxations from shakes and bursts of heat. It searched 1 doubled cell and the 2×2 one likewise, for reconstructions and stepped cuts, in 198 more. r²SCAN then relaxed the starts that are listed, and every value and structure here is DFT's. No atom was added or removed, and a reconstruction of a longer period would be missed. Proposed forms in which a layer peels off, or a whole dense plane of a clean face slides onto other sites, were left out, since in a metastable crystal they begin another phase. The slab's middle, with 2 of its atoms, was held as in the crystal. The rest was relaxed on 400 k-points, and the energy is on 1,156 k-points, with Methfessel–Paxton smearing of 0.4 eV and, where its faces differ, a dipole correction. A relaxation had that only if the slab has a gap and its two vacuum levels differ by over 1 eV. The closed cell has the same points in the plane, and its cut was opened by lengthening its third vector, with fewer points along that as it opens, which can move the curve's tail by up to 3% of the work. All values are from plane waves to 600 eV and the PAW dataset Be. Stresses were corrected for the basis's Pulay stress. The clean cells were run without spin. PBEsol, RPBE and r²SCAN+rVV10 repeated the key energies, and the traction at r²SCAN's peak, as single points on its structures, strained to their own lattices, but for r²SCAN+rVV10, which is on r²SCAN's. The other functionals had the starting moments of r²SCAN's magnetic states, and tried no others. Bader's charges aren't given, since this crystal's density seems to have maxima between its atoms, each of which critic2 gives to one neighbour by chance. Neighbours are listed out to 2.70 Å, or to 1.22 times the nearest one's distance if that is more, and gaps are those on the k-mesh. There is no spin–orbit coupling, zero-point motion or temperature.", "known_errors": "The main method missed its check against published measurements, most of them taken from abstracts or at second hand: Griffith's toughness was off by 64% (1.3 MPa√m) at the median of 12 measured planes of metallic crystals, and too low in 9, as plastic flow adds to the real one, and the order was right in 60% of the pairs whose measurements differ by over 30%. The plane of lowest toughness was one that is seen to cleave most readily in 36 of 47 crystals. In a sample of planes, a finer k-mesh or a thicker slab moved the work by under 1%, but by 3% where a face reconstructs deeply. Single points in a second code, our DFT code, on the same structures gave most works within 2%, and all within about 4%. With dispersion a slab still attracts its images: twice the vacuum raised such functionals' works by up to 0.013 J/m², which is 3% of a layered crystal's. A harder search of the wider cells was then added wherever a wider form competes, except in metallic elements, but such a plane may have a still lower one. The traction is that of the cut of the lowest rigid work, and on the learned potential another cut's peak is over 10% lower in 4% of planes.", "rigid_work_of_separation_J_per_m2": {"r2SCAN": 3.68, "PBEsol": 3.94, "RPBE": 3.3, "r2SCAN+rVV10": 4.04}, "relaxed_work_of_separation_J_per_m2": {"r2SCAN": 3.64, "PBEsol": 3.91, "RPBE": 3.26, "r2SCAN+rVV10": 3.99}, "agreement_on_the_lowest_work": "The methods span 0.73 J/m², or 20% of their mean size.", "peak_traction_GPa": {"r2SCAN": 39.1, "PBEsol": 38.2, "RPBE": 34.8, "r2SCAN+rVV10": 39.4}, "agreement_on_the_traction": "The methods span 4.6 GPa, or 12% of their mean size.", "opening_at_the_peak_r2SCAN_ang": 0.49, "Griffith_toughness_r2SCAN_MPa_sqrt_m": [1.17, 1.17], "stiffness_along_the_normal_r2SCAN_GPa": 400, "cut": {"bonds_broken_in_the_cell": "3 Be–Be of 2.21 Å", "outermost_atoms": "1 Be on both faces", "gap_between_its_atomic_planes_ang": 1.78, "bonds_broken_per_nm2": 67.6, "rigid_work_per_broken_bond_r2SCAN_eV": 0.34}, "perfect_crystal_r2SCAN": {"space_group": "P6_3/mmc (194)", "conventional_cell_to_which_the_indices_refer": {"a_ang": 2.263, "c_ang": 3.57, "gamma": 120.0}, "atoms": [{"element": "Be", "neighbours_ang": "6 Be at 2.212, 6 Be at 2.263"}]}, "rigid_opening_r2SCAN": {"columns": ["opening_ang", "energy_J_per_m2", "traction_GPa"], "rows": ["0 | 0.0 | 0.12", "0.15 | 0.168 | 20.6", "0.3 | 0.574 | 32.7", "0.45 | 1.113 | 38.8", "0.49 | 1.27 | 39.1", "0.6 | 1.698 | 36.9", "0.8 | 2.344 | 27.2", "1.05 | 2.87 | 15.9", "1.4 | 3.248 | 6.84", "1.9 | 3.464 | 2.57", "2.6 | 3.585 | 1.11", "3.6 | 3.655 | 0.38", "apart | 3.679 | –"]}, "starts_on_the_coarser_mesh_r2SCAN": [{"start": "the rigid cut", "work_J_per_m2": 3.64, "ended": "as the one given"}, {"start": "a shake of the best", "work_J_per_m2": 3.64}], "relaxed_slab_r2SCAN": {"work_function_eV": 5.37, "outermost_atoms_of_either_face": [{"element": "Be", "depth_ang": 0.0, "moved_outwards_ang": 0.11, "moved_sideways_ang": 0.0, "neighbours_ang": "9 Be at 2.262"}, {"element": "Be", "depth_ang": 1.84, "moved_outwards_ang": 0.05, "moved_sideways_ang": 0.0, "neighbours_ang": "3 Be at 2.234, 9 Be at 2.262"}], "structure": {"cell_ang": [[2.263, 0.0, 0.0], [1.132, 1.96, 0.0], [0.0, 0.0, 28.6]], "atoms_ang": ["Be -1.132 -0.653 6.143", "Be -1.132 0.653 7.987", "Be -1.132 -0.653 9.799", "Be -1.132 0.653 11.601", "Be -1.132 -0.653 13.390", "Be -1.132 0.653 15.175", "Be -1.132 -0.653 16.964", "Be -1.132 0.653 18.765", "Be -1.132 -0.653 20.578", "Be -1.132 0.653 22.421"]}}, "run_times": ["r²SCAN relaxation of the crystal, in VASP (2 atoms): 192 s on 16 vCPUs (AMD EPYC).", "a search of cuts and their faces on the learned potential PET-MAD (10 atoms): 67 s on 16 vCPUs (Intel Xeon).", "r²SCAN relaxation of a slab, in VASP (10 atoms): 62 s on 16 vCPUs (AMD EPYC).", "r²SCAN relaxation of a slab, from a shake, in VASP (10 atoms): 179 s on 16 vCPUs (AMD EPYC).", "r²SCAN single point of the closed cell, in VASP (10 atoms): 67 s on 16 vCPUs (AMD EPYC).", "r²SCAN single point of a slab, in VASP, 2 runs (10 atoms): 55 to 67 s each on 16 vCPUs (AMD EPYC).", "r²SCAN single point of a partly opened cut, in VASP, 11 runs (10 atoms): 62 to 131 s each on 16 vCPUs (AMD EPYC, Intel Xeon).", "PBEsol relaxation of the crystal, in VASP (2 atoms): 51 s on 16 vCPUs (Intel Xeon).", "PBEsol single point of the closed cell, in VASP (10 atoms): 29 s on 16 vCPUs (AMD EPYC).", "PBEsol single point of a slab, in VASP, 2 runs (10 atoms): 23 to 32 s each on 16 vCPUs (Intel Xeon).", "PBEsol single point of a partly opened cut, in VASP (10 atoms): 49 s on 16 vCPUs (AMD EPYC).", "RPBE relaxation of the crystal, in VASP (2 atoms): 50 s on 16 vCPUs (AMD EPYC).", "RPBE single point of the closed cell, in VASP (10 atoms): 43 s on 16 vCPUs (AMD EPYC).", "RPBE single point of a slab, in VASP, 2 runs (10 atoms): 34 to 38 s each on 16 vCPUs (AMD EPYC, Intel Xeon).", "RPBE single point of a partly opened cut, in VASP (10 atoms): 36 s on 16 vCPUs (Intel Xeon).", "r²SCAN+rVV10 single point of the closed cell, in VASP (10 atoms): 54 s on 16 vCPUs (AMD EPYC).", "r²SCAN+rVV10 single point of a slab, in VASP, 2 runs (10 atoms): 107 to 131 s each on 16 vCPUs (AMD EPYC).", "r²SCAN+rVV10 single point of a partly opened cut, in VASP (10 atoms): 150 s on 16 vCPUs (AMD EPYC).", "a search of faces in a wider cell on the learned potential PET-MAD, 2 runs (20 to 40 atoms): 126 to 491 s each on 16 vCPUs (AMD EPYC).", "r²SCAN phonons and stiffness of the unstrained crystal, in VASP (36 atoms): 1,827 s on 32 vCPUs (AMD EPYC)."]}